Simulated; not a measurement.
{"material": "amorphous Ta₈₀Al₁₂Nb₈ oxide", "nominal_atomic_percent": {"Al": 3.55, "Nb": 2.37, "O": 70.41, "Ta": 23.67}, "how_its_cells_were_made": "The learned potential PET-MAD-S 1.6 cooled 6 melts of about 101 atoms (starting temperature 3900 to 4500 K) at 86 to 98 K/ps, with its pressure corrected to DFT's, to 45% of their starting temperature, and then to 300 K in a few ps. VASP, in r²SCAN+rVV10 without spin, then relaxed each glass's atoms and volume at 0 K. Springs kept the hot anions from pairing. So fast a quench leaves more disorder than a real glass has, and the composition may really crystallise or unmix.", "cell": "Number 1 of 6. One cell's values scatter about the glass's.", "atoms_in_the_cell": {"Al": 4, "Nb": 2, "O": 71, "Ta": 24}, "structure": {"method": "A learned potential's quench, last relaxed in r²SCAN+rVV10 by our DFT code.", "cubic_cell_side_angstrom": 11.053, "positions_angstrom": {"Al": [[0.04, 10.69, 10.91], [3.58, 2.12, 4.94], [5.64, 6.6, 2.0], [6.12, 4.62, 9.43]], "Nb": [[5.89, 0.31, 7.01], [4.16, 3.07, 0.68]], "O": [[1.7, 7.77, 2.6], [6.91, 6.28, 8.99], [6.09, 7.6, 6.88], [2.38, 2.29, 0.5], [10.82, 9.79, 5.38], [9.12, 6.79, 6.6], [7.33, 4.32, 6.01], [6.95, 1.7, 6.27], [5.27, 2.08, 1.76], [8.88, 2.57, 9.2], [3.76, 4.66, 1.46], [3.55, 7.22, 7.36], [4.46, 10.45, 8.18], [8.52, 7.02, 1.49], [2.37, 10.19, 9.35], [0.3, 2.17, 5.37], [2.62, 1.7, 3.44], [1.93, 10.0, 3.53], [0.2, 8.93, 0.06], [6.64, 3.47, 8.24], [8.52, 3.54, 3.94], [2.96, 1.91, 8.82], [1.14, 7.48, 5.26], [2.57, 3.24, 5.81], [2.09, 6.4, 0.14], [9.51, 0.7, 4.24], [0.24, 6.09, 1.73], [10.62, 2.57, 2.76], [1.36, 4.04, 2.29], [9.58, 3.96, 6.82], [1.83, 5.44, 7.07], [7.12, 10.4, 0.5], [6.13, 6.47, 0.35], [5.99, 5.15, 2.91], [10.03, 8.58, 2.98], [3.65, 7.75, 9.66], [3.71, 8.16, 4.6], [8.32, 8.24, 10.2], [2.51, 5.64, 3.99], [9.44, 10.77, 10.24], [8.6, 1.91, 1.08], [4.57, 5.52, 8.95], [0.67, 0.9, 9.82], [3.97, 7.09, 2.18], [4.7, 0.17, 0.02], [0.56, 0.45, 1.39], [9.21, 4.44, 1.51], [7.61, 4.48, 10.56], [7.41, 6.41, 4.74], [0.93, 7.06, 9.1], [9.51, 6.09, 3.7], [1.21, 0.24, 6.91], [6.46, 9.96, 6.12], [5.82, 8.9, 9.62], [9.87, 5.99, 10.42], [10.92, 4.7, 4.86], [3.24, 9.26, 0.85], [4.59, 5.61, 5.51], [5.15, 3.39, 10.31], [4.8, 10.25, 2.72], [2.25, 4.39, 9.61], [9.31, 1.1, 7.1], [6.51, 7.96, 2.75], [0.57, 3.06, 7.99], [5.04, 3.0, 4.55], [7.12, 0.84, 2.99], [3.99, 0.91, 6.24], [6.9, 0.29, 8.64], [8.3, 8.91, 4.77], [10.98, 3.3, 10.93], [8.36, 9.27, 7.87]], "Ta": [[9.07, 3.25, 10.93], [8.97, 5.29, 5.49], [3.97, 9.65, 10.19], [8.69, 1.89, 3.1], [7.8, 8.28, 6.45], [1.31, 1.98, 2.15], [7.98, 6.52, 10.84], [5.9, 4.64, 4.69], [2.55, 6.09, 8.88], [3.35, 8.94, 2.75], [0.9, 3.81, 6.28], [5.9, 0.23, 1.62], [0.52, 8.76, 4.01], [0.3, 7.09, 10.9], [8.25, 7.63, 3.31], [2.31, 5.89, 2.11], [8.11, 2.78, 7.39], [5.32, 7.32, 8.58], [2.78, 0.36, 7.88], [2.95, 6.76, 5.55], [7.86, 10.03, 9.75], [10.58, 0.58, 5.91], [10.51, 4.64, 2.76], [1.26, 2.65, 9.67]]}}, "density": {"method": "The volume that VASP's r²SCAN+rVV10 gave after the learned potential's quench.", "known_error": "It was 4% from the measured density (root mean square) in 45 oxide glasses and dense films.", "g_per_cm3": 7.1}, "thermal_conductivity": {"method": "Calculated by the harmonic theory of Allen and Feldman, in r²SCAN+rVV10 without spin, by our plane-wave PAW DFT code. That relaxed the cell's atoms again at its volume, to 0.003 eV/Å, and found its force constants by perturbation theory, at 500 eV and Γ. They were interpolated to 4×4×4 wavevectors, with the long-ranged forces of the Born charges. A mode's diffusivity sums its couplings to the others by the heat flux, and we gave that sum's delta function a Gaussian's standard deviation of 1.2 meV, which is four spacings of the lower half of the modes. The modes have Bose–Einstein statistics, and the structure is frozen at every temperature. Anharmonicity, the long free paths of sound waves, any electrons' heat and a film's interfaces are left out.", "known_error": "It usually reads low, and it failed its check on films. For about 55 bulk oxide glasses at room temperature, it gave a median 0.8 of the measured value, and 0.65 to 1.1 for eight in ten. About a quarter of those were measured as diffusivities, which we multiplied by our own heat capacities. For 19 oxide and nitride films the median was 0.8 too, but that range was 0.5 to 1.6, and it predicted the changes between one laboratory's films no better than assuming none. In–Zn and In–Ga–Zn oxides read 0.45 to 0.75, and no oxide of Hf or Zr could be checked. Other temperatures are nearly unchecked, and the cold values can be much lower still, as Si₃N₄'s was at 100 K.", "cautions": ["Some of these results are doubtful; see the notes after them."], "at_300_k_w_per_m_k": 0.666, "along_x_y_and_z_at_300_k_w_per_m_k": [0.681, 0.629, 0.688], "by_temperature_w_per_m_k": {"100 K": 0.347, "150 K": 0.462, "200 K": 0.549, "250 K": 0.615, "300 K": 0.666, "400 K": 0.735, "500 K": 0.776, "600 K": 0.802}, "notes_on_the_results": {"cautions": ["In this cell, some interpolated modes away from Γ are imaginary, and are left out."]}}, "dielectric_response": {"method": "Perturbation theory in r²SCAN+rVV10 by our DFT code, on a shifted 2×2×2 mesh, with the ions' part from the harmonic modes at Γ. One soft mode can dominate that part in a cell.", "known_error": "These weren't themselves checked against measurements. In 356 oxide cells both constants were a median 2% above those of a method in VASP, whose static constant erred by about 25% against measured oxides. That one was 1.6 to 1.8 times too high for five of nine films with much La or Zr, and only 0.4 to 0.6 of the four highest measured constants, those of Nb₂O₅, SrTa₂O₆, LaLuO₃ and a bismuth borate.", "electronic_dielectric_constant": 4.16, "static_dielectric_constant": 17.7, "mean_born_charges_e": {"Al": 3.49, "Nb": 5.11, "O": -2.36, "Ta": 5.98}}, "run_times": ["r²SCAN+rVV10 relaxation, perturbation theory with a field and Allen–Feldman sums in our DFT code (101 atoms): 598 s on 16 vCPUs (AMD EPYC)."]}